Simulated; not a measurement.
{"material": "amorphous Pr₂Zr₂O₇ on GaN", "family": "amorphous insulators on GaN and silicon carbide", "design": {"channel": "GaN", "host": "Zr", "guest": "Pr", "share": 0.5, "nitrogen": 0}, "what": "one cell of amorphous Pr₂Zr₂O₇", "formula": "Pr18Zr18O63", "method": "Quenched from the melt with the learned potential PET-MAD, which also gave the vibrations, and relaxed with its cell in r²SCAN (our DFT code). The gap with vibrations is from one snapshot, so its difference from the gap at rest is noisy. A gap is at Γ. It passes over one filled level for every 20 anions, and up to as many empty ones that are spread over fewer than ten atoms. The optical permittivity is from r²SCAN in VASP.", "check_against_measurements": {"summary": "Barriers for holes were compared with 18 photoemission values from three groups, mostly of simple oxides on GaN. A change of insulator within one group's values was 0.63 eV off, against 1.03 eV for predicting no change, but among the metal oxides alone it was hardly better than predicting no change. Barriers for electrons failed the same check (1.6 eV off, no better than no change), and oxynitrides, the interface's own dipole and the other properties are unchecked.", "properties": {"barrier for holes": {"bar": "missed, with an error in a change of 0.63 eV, where 0.5 was allowed and predicting no change gives 1.03", "least_change_taken_as_resolved": "0.65 eV"}}, "failed": {"barrier for electrons": "an error in a change of 1.63 eV, against a bar of 0.50 and 1.60 for predicting no change"}}, "known_limit": "Against 12 measured cases on GaN and SiC, ten of this method's conduction edges were within about 0.8 eV, as often high as low. MgO's was about 3 eV too low, and that of an oxide of Al and Ti 1.5 eV too high. So a change in the barrier for electrons between insulators was no better than predicting none. Where our DFT code holds a lanthanide's 4f shell in the core, it uses pslibrary's PAW files with an added f projector. That projector was set by agreement with VASP, so a repeat in VASP isn't wholly independent.", "caveats": ["The learned potential treated Pr as La. DFT has Pr with its 4f shell in the core, so the edges leave out any 4f levels.", "By our own rule, a cell is partly crystallised if its cations' strongest Bragg peak is over half a perfect crystal's. Glassy ones have 0.15 to 0.4 of it, and some lie between.", "The hybrid's gaps of these glasses can miss those of real films by about 2 eV either way. Silica's is 9.9 eV against a measured 8.9 (Afanas'ev and Stesmans, 2000), and MgO's barriers on GaN are 2.3 eV for holes and 0.1 for electrons, against a measured 1.2 and 2.8 (Supardan and colleagues, 2019)."], "quench_ps": 13.8, "partly_crystallised": false, "density_g_cm3": 5.783, "optical_permittivity_zz": 4.161, "gap_ev": {"r2scan": 4.394, "hse06": 5.418, "dielectric_dependent_pbe0": 6.086, "dielectric_dependent_pbe0_with_vibrations": 5.686}, "cations": {"Pr": {"anions_around": 7.056, "median_bond_angstrom": 2.452}, "Zr": {"anions_around": 6.056, "median_bond_angstrom": 2.113}}, "largest_force_left_ev_angstrom": 0.034, "structure_from_learned_potential": {"lattice_angstrom": [[11.538, 0.0, 0.0], [0.0, 11.538, 0.0], [0.0, 0.0, 11.538]], "sites_fractional": [["Zr", 0.0683, 0.3257, 0.239], ["Zr", 0.5022, 0.9406, 0.1111], ["O", 0.0299, 0.0705, 0.6211], ["Pr", 0.8871, 0.7157, 0.5683], ["Pr", 0.2981, 0.1805, 0.0852], ["O", 0.6042, 0.0139, 0.9557], ["Zr", 0.9872, 0.1065, 0.9955], ["Pr", 0.5812, 0.1949, 0.595], ["O", 0.2253, 0.6042, 0.5281], ["O", 0.4348, 0.0695, 0.7016], ["Zr", 0.5164, 0.1027, 0.3456], ["O", 0.7678, 0.4671, 0.4637], ["O", 0.1345, 0.4899, 0.8947], ["Pr", 0.9319, 0.3635, 0.5187], ["O", 0.4489, 0.667, 0.9796], ["O", 0.8545, 0.6414, 0.2496], ["O", 0.4455, 0.2408, 0.413], ["Zr", 0.3559, 0.9573, 0.5868], ["O", 0.6179, 0.8039, 0.1237], ["O", 0.4089, 0.4167, 0.9236], ["Pr", 0.9977, 0.6743, 0.9529], ["Zr", 0.0618, 0.906, 0.7196], ["O", 0.6865, 0.0233, 0.6739], ["O", 0.8827, 0.9032, 0.6863], ["O", 0.1205, 0.1929, 0.3387], ["O", 0.8166, 0.2151, 0.6171], ["O", 0.3123, 0.1839, 0.8839], ["O", 0.1806, 0.3425, 0.0983], ["Pr", 0.7845, 0.9418, 0.8636], ["O", 0.8181, 0.767, 0.9822], ["Zr", 0.8443, 0.0385, 0.5756], ["O", 0.6337, 0.5446, 0.1029], ["Pr", 0.4901, 0.6518, 0.2134], ["O", 0.3685, 0.3378, 0.6593], ["Pr", 0.6417, 0.656, 0.924], ["Zr", 0.0245, 0.3792, 0.977], ["Zr", 0.4868, 0.417, 0.7639], ["Zr", 0.6302, 0.8623, 0.6195], ["O", 0.904, 0.3313, 0.3161], ["Pr", 0.2817, 0.5345, 0.0251], ["O", 0.1331, 0.3521, 0.5964], ["O", 0.1558, 0.9184, 0.3403], ["Zr", 0.5459, 0.3976, 0.0449], ["Zr", 0.3814, 0.6618, 0.601], ["Pr", 0.7757, 0.3359, 0.7936], ["Zr", 0.4677, 0.1124, 0.8671], ["O", 0.4584, 0.8215, 0.6653], ["O", 0.2916, 0.6471, 0.7465], ["O", 0.5038, 0.9946, 0.4859], ["O", 0.0324, 0.7337, 0.7533], ["O", 0.3916, 0.8257, 0.1765], ["O", 0.0114, 0.764, 0.141], ["O", 0.843, 0.0344, 0.0917], ["O", 0.0142, 0.6701, 0.4206], ["O", 0.4039, 0.057, 0.2172], ["O", 0.1963, 0.7312, 0.9832], ["Zr", 0.6217, 0.5377, 0.5259], ["Pr", 0.1948, 0.8688, 0.1445], ["O", 0.0772, 0.8609, 0.5431], ["O", 0.9247, 0.0555, 0.4146], ["Zr", 0.6848, 0.1483, 0.044], ["O", 0.8015, 0.167, 0.913], ["O", 0.6134, 0.5912, 0.352], ["O", 0.662, 0.8105, 0.7842], ["O", 0.7611, 0.894, 0.4978], ["O", 0.4408, 0.532, 0.4903], ["O", 0.6257, 0.3916, 0.6397], ["O", 0.1148, 0.4584, 0.3356], ["O", 0.3847, 0.9782, 0.9812], ["O", 0.6902, 0.3027, 0.1298], ["O", 0.0487, 0.2313, 0.8793], ["O", 0.9999, 0.97, 0.8797], ["O", 0.6768, 0.1564, 0.409], ["O", 0.6309, 0.054, 0.1966], ["O", 0.63, 0.4489, 0.8877], ["O", 0.2497, 0.0859, 0.5319], ["O", 0.9311, 0.5218, 0.6377], ["Pr", 0.1223, 0.54, 0.6971], ["Pr", 0.7525, 0.4749, 0.2587], ["O", 0.3304, 0.8047, 0.4921], ["O", 0.1963, 0.6893, 0.2675], ["O", 0.961, 0.255, 0.1016], ["O", 0.0205, 0.5047, 0.1152], ["Pr", 0.3468, 0.8001, 0.8653], ["O", 0.8928, 0.4608, 0.9053], ["Pr", 0.8223, 0.1518, 0.2775], ["Pr", 0.811, 0.8209, 0.1778], ["Zr", 0.1013, 0.0449, 0.444], ["Pr", 0.2018, 0.1986, 0.7147], ["O", 0.4241, 0.4558, 0.1559], ["O", 0.5116, 0.5783, 0.701], ["O", 0.6817, 0.6916, 0.5786], ["O", 0.5105, 0.2116, 0.0277], ["Pr", 0.2972, 0.3895, 0.4646], ["O", 0.1286, 0.0629, 0.0829], ["O", 0.2375, 0.9311, 0.7275], ["Zr", 0.1715, 0.7549, 0.4318], ["Zr", 0.0317, 0.616, 0.2515], ["O", 0.5706, 0.2401, 0.7997]]}, "structure_after_r2scan": {"lattice_angstrom": [[11.657, 0.263, 0.136], [0.263, 11.172, 0.369], [0.136, 0.369, 11.454]], "sites_fractional": [["Zr", 0.0631, 0.3469, 0.2379], ["Zr", 0.4959, 0.9263, 0.128], ["O", 0.0577, 0.1009, 0.6154], ["Pr", 0.8461, 0.6841, 0.521], ["Pr", 0.2903, 0.187, 0.0984], ["O", 0.6043, 0.9923, 0.9604], ["Zr", 0.9794, 0.1119, 0.9876], ["Pr", 0.5586, 0.1852, 0.5979], ["O", 0.2305, 0.6114, 0.5378], ["O", 0.4227, 0.0621, 0.7145], ["Zr", 0.5279, 0.0954, 0.3485], ["O", 0.7882, 0.4955, 0.466], ["O", 0.103, 0.5187, 0.9001], ["Pr", 0.9511, 0.3533, 0.524], ["O", 0.4627, 0.6626, 0.979], ["O", 0.8503, 0.6702, 0.2985], ["O", 0.4622, 0.2426, 0.4079], ["Zr", 0.339, 0.9511, 0.5917], ["O", 0.6105, 0.7843, 0.1539], ["O", 0.4141, 0.4016, 0.922], ["Pr", 0.0016, 0.7055, 0.953], ["Zr", 0.0632, 0.9266, 0.713], ["O", 0.6757, 0.0161, 0.663], ["O", 0.8963, 0.9283, 0.6631], ["O", 0.1528, 0.2142, 0.3258], ["O", 0.8263, 0.2137, 0.6173], ["O", 0.3068, 0.1884, 0.8966], ["O", 0.1696, 0.363, 0.0916], ["Pr", 0.7797, 0.9398, 0.8344], ["O", 0.8058, 0.7736, 0.9797], ["Zr", 0.8235, 0.0484, 0.5475], ["O", 0.6376, 0.5275, 0.0996], ["Pr", 0.4844, 0.6277, 0.2097], ["O", 0.3822, 0.3249, 0.6553], ["Pr", 0.6614, 0.637, 0.915], ["Zr", 0.9965, 0.4005, 0.9809], ["Zr", 0.4927, 0.4026, 0.765], ["Zr", 0.6182, 0.8554, 0.6004], ["O", 0.9037, 0.3291, 0.3234], ["Pr", 0.2817, 0.5317, 0.9951], ["O", 0.1429, 0.3627, 0.6014], ["O", 0.1626, 0.9349, 0.3318], ["Zr", 0.5462, 0.3861, 0.0503], ["Zr", 0.3866, 0.6532, 0.6102], ["Pr", 0.7862, 0.3348, 0.783], ["Zr", 0.4583, 0.1042, 0.8766], ["O", 0.4496, 0.8154, 0.681], ["O", 0.3008, 0.6219, 0.7658], ["O", 0.5016, 0.9885, 0.4963], ["O", 0.0441, 0.7488, 0.7532], ["O", 0.3834, 0.8148, 0.1943], ["O", 0.0053, 0.7807, 0.1453], ["O", 0.8488, 0.0389, 0.1009], ["O", 0.0276, 0.7065, 0.438], ["O", 0.4109, 0.0557, 0.23], ["O", 0.2, 0.736, 0.988], ["Zr", 0.6139, 0.5168, 0.5099], ["Pr", 0.1948, 0.8736, 0.1387], ["O", 0.1574, 0.8987, 0.5532], ["O", 0.9438, 0.0701, 0.4117], ["Zr", 0.6792, 0.1299, 0.0418], ["O", 0.796, 0.1545, 0.9079], ["O", 0.6005, 0.5081, 0.3364], ["O", 0.693, 0.7793, 0.7465], ["O", 0.7573, 0.8851, 0.4885], ["O", 0.4342, 0.5296, 0.4871], ["O", 0.6317, 0.3739, 0.6328], ["O", 0.0945, 0.4681, 0.3523], ["O", 0.3788, 0.9673, 0.996], ["O", 0.6885, 0.2798, 0.136], ["O", 0.012, 0.2597, 0.8736], ["O", 0.9896, 0.9667, 0.8806], ["O", 0.6911, 0.131, 0.4221], ["O", 0.6412, 0.0268, 0.203], ["O", 0.6306, 0.4297, 0.8861], ["O", 0.2723, 0.1113, 0.5248], ["O", 0.9205, 0.5003, 0.6553], ["Pr", 0.1093, 0.5555, 0.6936], ["Pr", 0.7737, 0.4859, 0.2493], ["O", 0.3529, 0.8011, 0.4878], ["O", 0.1941, 0.6904, 0.2718], ["O", 0.9579, 0.2599, 0.108], ["O", 0.985, 0.5155, 0.1411], ["Pr", 0.351, 0.8029, 0.8682], ["O", 0.8591, 0.4868, 0.9217], ["Pr", 0.8267, 0.158, 0.2665], ["Pr", 0.7959, 0.8378, 0.172], ["Zr", 0.1208, 0.0653, 0.4427], ["Pr", 0.2152, 0.1935, 0.7153], ["O", 0.4117, 0.4457, 0.1479], ["O", 0.5255, 0.5657, 0.6927], ["O", 0.6326, 0.6937, 0.5208], ["O", 0.5068, 0.1975, 0.0375], ["Pr", 0.2999, 0.3848, 0.4666], ["O", 0.1279, 0.0715, 0.0672], ["O", 0.2334, 0.9548, 0.7502], ["Zr", 0.1927, 0.7673, 0.4288], ["Zr", 0.0277, 0.6378, 0.2702], ["O", 0.569, 0.2234, 0.8028]]}, "run_times": ["r²SCAN and HSE06 on the channel's crystal in our DFT code (4 atoms): 11 s on 16 vCPUs (Intel Xeon).", "melt, quench and vibrations of the glass with PET-MAD, 6 runs (99 atoms): 1,091 to 2,233 s each on 4 vCPUs (AMD EPYC, Intel Xeon).", "r²SCAN relaxation of the glass in our DFT code, 6 runs (99 atoms): 152 to 2,165 s each on 16 vCPUs (AMD EPYC, Intel Xeon).", "levels of the glass in our DFT code, once with HSE06 and twice with dielectric-dependent PBE0, 6 runs (99 atoms): 219 to 411 s each on 16 vCPUs (AMD EPYC, Intel Xeon).", "melt and quench of the insulator on the channel with PET-MAD, 10 runs (276 atoms): 781 to 1,688 s each on 16 vCPUs (AMD EPYC, Intel Xeon).", "r²SCAN relaxation of the stack in our DFT code, 10 runs (366 atoms): 425 to 1,425 s each on 16 vCPUs (Intel Xeon)."]}